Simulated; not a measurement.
{"formula": "RbCuWS4", "space_group": "P2_1/m", "property": "band gap", "method": {"name": "HSE06, without phonons or spin–orbit coupling, but for the values that name the coupling", "program": "dft", "known_error": "In our tests on nine compounds of Cu with an early transition metal, HSE06 was usually too wide, by 0.3 eV on average, and in two such oxides of Ag it was within 0.25."}, "notes": ["The change that spin–orbit coupling makes to the gap is from HSE06 made self-consistent with it.", "Coordinates of k are in the reciprocal axes of the conventional cell."], "caution": "The crystal's structure or ground state is in some doubt; see the notes after the results.", "values": {"band_gap_eV": 2.25, "gap_type": "indirect", "valence_top_at": "zone-boundary point k = (0.5, 0, 0)", "conduction_bottom_at": "Γ", "least_direct_gap_eV": 2.47, "least_direct_gap_at": "zone-boundary point k = (0.5, 0, 0)", "band_gap_with_spin_orbit_eV": 2.22, "least_direct_gap_with_spin_orbit_eV": 2.46}, "structure": {"cell": {"a": 5.433, "b": 7.203, "c": 9.466, "beta": 106.58}, "sites": [["Rb", "2e", 0.1956, 0.25, 0.3611], ["Cu", "2e", 0.6466, 0.25, 0.7916], ["W", "2e", 0.1469, 0.25, 0.7905], ["S", "2e", 0.8072, 0.25, 0.5898], ["S", "2e", 1.0076, 0.25, 0.986], ["S", "4f", 0.3832, 0.0005, 0.7923]], "relaxed_in": "r²SCAN+rVV10", "starting_structure": "a calculated one from the Alexandria database"}, "ground_state": {"method": "r²SCAN+rVV10", "program": "dft", "energy_above_hull_meV_per_atom": 31, "band_gap_eV": 1.57, "band_gap_with_spin_orbit_eV": 1.54, "magnetic_order": "none"}, "notes_on_the_results": {"notes": ["The remaining notes are on the crystal's structure and ground state.", "The crystal lies 31 meV per atom above another structure of this formula, one from our own calculations in space group I-4."]}, "run_times": {"this_property": ["HSE06 single point with band energies, 2 runs (14 atoms): 15 s (36 k-points, bands at 8 k-points) and 15 s (12 k-points, bands at 1 k-point) on 16 vCPUs.", "HSE06+SOC single point with band energies (14 atoms, 12 k-points, bands at 1 k-point): 67 s on 16 vCPUs (Intel Xeon).", "Together these used 26 vCPU-minutes."]}}